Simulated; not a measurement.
{"formula": "CrMn2B6", "space_group": "Immm", "property": "orbital make-up of the electronic states", "method": {"name": "r²SCAN, with Löwdin's projections of the states", "program": "our DFT code", "known_error": "In our tests on 61 crystals, our DFT code and VASP agreed within 0.05 eV on a centre and 1 point on a share nine times in ten, but another choice of orbitals often changes a share by 10 to 60% of itself, and typically moves a centre by 0.1 eV, or by 0.3 for an early metal's d and 0.7 for a metal's p."}, "notes": ["Our DFT code projects the states on free atoms' orbitals, made orthogonal by Löwdin's method, and our own script averages over energy, so counts and shares are approximate.", "A shell's centre is the mean energy of the middle 80% of its filled states, over all its element's atoms, and its marks are the means around their 10% and 90% points. Its count includes its share of the bonds, so a formally empty shell has one too.", "Energies are from the Fermi level, and states are counted down to −12 eV, or −17 for Cr 3d and B 2p. A shell may have gaps between its marks, so its centre is a mean and needn't be a level. Weight in a distant band can pull a mark far out, and the centre too.", "Densities of states are of both spins, and are converged to about 5%, except beside narrow peaks and in dips. Those at the Fermi level are averaged over about 0.1 eV, so beside a steep edge they take in its tail.", "The rest of the states lies in shells that aren't named, such as most elements' outer s, or in no orbital, as between the atoms. Most metals' empty p shells aren't projected on, so their neighbours' counts and shares take in part of that weight.", "The remaining notes are on the crystal's structure and ground state.", "r²SCAN puts the magnetic metals Cr, Fe and Co too low in energy beside many of their compounds, so one that has been made can seem unstable, most of all where that element is among its competing phases."], "values": {"filled_shells": {"Cr 3d": {"electrons_per_atom": 5.2, "centre_eV": -2.56, "lower_mark_eV": -7.6, "upper_mark_eV": -0.5}, "Mn 3d": {"electrons_per_atom": 6.0, "centre_eV": -2.73, "lower_mark_eV": -6.7, "upper_mark_eV": -0.7}, "B 2p": {"electrons_per_atom": 2.4, "centre_eV": -5.71, "lower_mark_eV": -10.7, "upper_mark_eV": -2.0}}, "states_at_the_fermi_level_per_eV_per_atom": 0.11, "mean_states_per_eV_per_atom_in_ranges_from_the_fermi_level": {"−1.5 to 0 eV": 0.5, "−0.3 to 0 eV": 0.23, "0 to 0.3 eV": 0.083, "0 to 1.5 eV": 0.35}, "shares_at_the_fermi_level_percent": {"Cr 3d": 45, "Mn 3d": 40, "B 2p": 12, "the rest": 2}, "states_at_the_fermi_level_per_eV_per_atom_of_its_element": {"Cr 3d": 0.43, "Mn 3d": 0.19, "B 2p": 0.019}}, "structure": {"cell": {"a": 2.766, "b": 4.92, "c": 9.7}, "sites": [["Cr", "2a", 0, 0, 0], ["Mn", "4j", 0.5, 0, 0.369], ["B", "4h", 0, 0.1792, 0.5], ["B", "8l", 0, 0.3195, 0.3222]], "relaxed_in": "r²SCAN", "starting_structure": "a calculated one from the Alexandria database"}, "ground_state": {"method": "r²SCAN", "program": "our DFT code", "energy_above_hull_meV_per_atom": 131, "magnetic_order": "none"}, "notes_on_the_results": {"notes": ["Within 1.5 eV of the Fermi level the density of states, per eV and atom and averaged over about 0.1 eV, is highest (0.80) at +1.10 eV. Within 1.5 eV of the Fermi level it is lowest (0.081) at +0.15 eV."]}, "run_times": {"this_property": ["Our DFT code, r²SCAN single point with density of states (9 atoms, 13×13×13 k-mesh, 25×25×25 k-mesh for the density of states): 33 s on 16 vCPUs (AMD EPYC)."]}}